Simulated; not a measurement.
{"formula": "Bi4As3Se", "space_group": "Pm", "property": "plasma frequency and Fermi velocity", "method": {"name": "r²SCAN+rVV10", "program": "The DFT code and BoltzTraP2 26.3.1", "known_error": "In our tests on 28 metals, its plasma frequencies missed the measured ones by 13% in the median and were mostly too high, most of all in the magnets Fe and FeSn, at 1.7 and 2.6 times the measured."}, "notes": ["BoltzTraP2 interpolated the bands from 1921 irreducible k-points. The sums over the Fermi surface are at 300 K, without spin–orbit coupling. The plasma frequency is Drude's, unscreened. All electrons are taken to have one mean free path λ, which isn't calculated. Correlations that make electrons heavier are left out."], "values": {"plasma_frequency_eV": 4.41, "rms_fermi_velocity_1e5_m_per_s": 7.74, "resistivity_times_mean_free_path_1e-16_ohm_m2": 21.4, "lowest_plasma_frequency_eV": 3.64, "highest_plasma_frequency_eV": 5.52, "resistivity_times_mean_free_path_along_best_axis_1e-16_ohm_m2": 14.4, "resistivity_times_mean_free_path_along_worst_axis_1e-16_ohm_m2": 30.0}, "structure": {"cell": {"a": 7.433, "b": 4.116, "c": 7.583, "beta": 107.42}, "sites": [["Bi", "1a", 0, 0, 0], ["Bi", "1a", 0.4833, 0, 0.4837], ["Bi", "1b", 0.0049, 0.5, 0.5122], ["Bi", "1b", 0.4978, 0.5, 0.0174], ["As", "1a", 0.2074, 0, 0.7438], ["As", "1a", 0.7057, 0, 0.2431], ["As", "1b", 0.2114, 0.5, 0.2457], ["Se", "1b", 0.7021, 0.5, 0.7435]], "relaxed_in": "r²SCAN+rVV10", "starting_structure": "a calculated one from the Alexandria database"}, "ground_state": {"method": "r²SCAN+rVV10", "program": "dft", "energy_above_hull_meV_per_atom": 58, "magnetic_order": "none"}, "notes_on_the_results": {"notes": ["The plasma frequency is 5.52 eV at 3° from the normal to the ab plane, 3.84 along b and 3.64 at 3° from a, with a root mean square of 4.41.", "The resistivity times λ is 14.4 × 10⁻¹⁶ Ω m² at 4° from the normal to the ab plane, 26.5 along b and 30.0 at 4° from a, with a harmonic mean of 21.4."]}, "run_times": {"this_property": ["r²SCAN+rVV10 single point with band energies, 7 runs (8 atoms, 240 k-points): from 16 s (bands at 100 k-points) to 86 s (bands at 1,921 k-points) on 16 vCPUs (AMD EPYC), summing to 3.6 min.", "BoltzTraP2, band interpolation and Boltzmann transport, 4 runs (8 atoms): from 7 s (5 bands, 100 irreducible k-points) to 22 s (6 bands, 1,921 irreducible k-points) on 4 vCPUs (AMD EPYC), summing to 45 s.", "Together these used 61 vCPU-minutes."]}}